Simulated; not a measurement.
{"formula": "CuMg4O5", "space_group": "I4/mmm", "property": "magnetic moments under pressure", "method": {"name": "r²SCAN, from cells of slightly less and more volume with the shape and atoms relaxed, at 0 K", "program": "dft", "known_error": "In our tests of r²SCAN on three strongly magnetic metals, the net moment's fall with pressure was within 12% of the measured one in two of them, but three times too small in YFe₂, and in 29 crystals whose d ln m/d ln V was 1 or more, another meta-GGA found no magnetic order in half, and typically differed by a factor of two in the rest."}, "notes": ["The remaining notes are on the crystal's structure and ground state.", "Without a U, r²SCAN can turn an insulating oxide or halide with moments into a metal.", "r²SCAN can give a metal moments that are too large, or that the real one lacks, and can choose the wrong order."], "caution": "The crystal's structure or ground state is in some doubt; see the notes after the results.", "values": {"log_moment_slope_with_log_volume": 0.11, "hydrostatic_bulk_modulus_GPa": 172}, "structure": {"cell": {"a": 2.984, "c": 20.876}, "sites": [["Cu", "2a", 0, 0, 0], ["Mg", "4e", 0, 0, 0.1999], ["Mg", "4e", 0, 0, 0.4019], ["O", "2b", 0, 0, 0.5], ["O", "4e", 0, 0, 0.0997], ["O", "4e", 0, 0, 0.3004]], "relaxed_in": "r²SCAN", "starting_structure": "a calculated one from the Materials Project"}, "ground_state": {"method": "r²SCAN", "program": "dft", "energy_above_hull_meV_per_atom": 38, "magnetic_order": "ferromagnetic", "kind_of_order_is_decided_in_this_method": false}, "notes_on_the_results": {"notes": ["With 2% less and more volume (steps of 0.02 in ln V), and the shape and atoms relaxed, in the same magnetic order, the pressure changes by +3.59 and −3.30 GPa, which is a bulk modulus of 172 GPa. Each 1% of volume changes a by 0.35% and c by 0.31%.", "The integral of the spin density's size, which is 0.11 μB per atom, changes by −0.22% when squeezed and by +0.23% when stretched, so d ln m/d ln V is 0.11. The net moment doesn't change.", "The remaining notes are on the crystal's structure and ground state.", "Learned potentials relaxed some other structures of this formula and put them higher, and DFT didn't calculate them, so one may still be lower.", "The magnetic order is undecided, since the lowest states are too close to rank with confidence.", "The Cu ions lie on a symmetry axis and, by a rough count from the net moment, may have their d level partly filled, and no run started from a Jahn–Teller distortion that alternates from ion to ion. So r²SCAN could have missed a gap that needs such a distortion, or an order of the orbitals or charges."]}, "run_times": {"this_property": ["r²SCAN relaxation in a fixed cell, 5 runs (10 atoms, 1,152 k-points, spin-polarised): from 11 s (1 step) to 16 s (3 steps) on 16 vCPUs (AMD EPYC), summing to 69 s."]}}